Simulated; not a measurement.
{"formula": "BaNb2O6", "space_group": "C2/m", "property": "band gap", "method": {"name": "HSE06, without phonons or spin–orbit coupling, but for the values that name the coupling", "program": "dft"}, "notes": ["Coordinates of k are in the reciprocal axes of the conventional cell."], "values": {"band_gap_eV": 5.0, "gap_type": "indirect", "valence_top_at": "zone-boundary point k = (0.5, 0.5, 0)", "conduction_bottom_at": "zone-boundary point k = (1, 0, 0)", "least_direct_gap_eV": 5.14, "least_direct_gap_at": "zone-boundary point k = (1, 0, 0)", "band_gap_with_spin_orbit_eV": 4.99}, "measured": ["Measured on BaNb2O6 (C2221): band gap 3.84 eV (powder, diffuse reflectance).", "Measured on BaNb2O6 (C2221): band gap 3.77 eV (powder, diffuse reflectance)."], "structure": {"cell": {"a": 9.911, "b": 3.91, "c": 7.852, "beta": 111.84}, "sites": [["Ba", "2a", 0, 0, 0], ["Nb", "4i", 0.1745, 0, 0.6141], ["O", "4i", 0.0081, 0, 0.6655], ["O", "4i", 0.3022, 0, 0.4371], ["O", "4i", 0.3103, 0, 0.8448]], "relaxed_in": "r²SCAN", "starting_structure": "a calculated one from the Alexandria database"}, "ground_state": {"method": "r²SCAN", "program": "dft", "energy_above_hull_meV_per_atom": 37, "band_gap_eV": 3.94, "magnetic_order": "none"}, "notes_on_the_results": {"notes": ["The gap with spin–orbit coupling is HSE06's, less the 0.01 eV that the coupling takes from the gap in r²SCAN on this structure.", "The remaining notes are on the crystal's structure and ground state.", "The crystal lies 37 meV per atom above another structure of this formula, a measured one (COD 1534920) in space group P2_1/c."], "on_the_method": {"known_error": "In our tests on 35 oxides of early transition metals to which it gave over 4 eV, HSE06's gap was always wider than the measured one, mostly an edge of absorption, by 1.0 eV on average."}}, "run_times": {"this_property": ["HSE06 single point with band energies (9 atoms, 36 k-points, bands at 5 k-points): 11 s on 16 vCPUs (AMD EPYC).", "r²SCAN+SOC single point with band energies (9 atoms, 72 k-points, with a search for the band edges over many further k-points): 10 s on 16 vCPUs (AMD EPYC).", "Together these used 5.6 vCPU-minutes.", "Of these, the runs added for a study of the band edges with spin–orbit coupling (methods run: r²SCAN+SOC) used 2.7 vCPU-minutes.", "A calculation may also rest on runs that weren't added for it."]}}